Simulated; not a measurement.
{"formula": "CuAlCOCl4", "space_group": "P-1", "property": "band gap", "method": {"name": "HSE06, without phonons or spin–orbit coupling, but for the values that name the coupling", "program": "dft"}, "notes": ["HSE06's band edges were sought on its k-mesh, at points where the ground state's bands lie at or near their edges, and where its own levels pointed to a narrower gap. So a place that symmetry doesn't fix is usually taken from those bands, and is only rough.", "Coordinates of k are in the reciprocal axes of the conventional cell.", "The remaining notes are on the crystal's structure and ground state.", "r²SCAN binds monovalent Cu in halides too weakly against divalent Cu and the metal, by 0.3 to 0.5 eV for each Cu atom in our tests against measurement. So it makes the real CuCl, CuBr and CuI unstable, and halides with less Cu too stable."], "caution": "The crystal's structure or ground state is in some doubt; see the notes after the results.", "values": {"band_gap_eV": 5.5, "gap_type": "indirect, but nearly direct", "valence_top_at": "zone-boundary point k = (0.5, 0, 0)", "conduction_bottom_at": "zone-boundary point k = (0, 0.5, 0)", "least_direct_gap_eV": 5.51, "least_direct_gap_at": "near k = (−0.21, 0.02, 0.15)", "band_gap_with_spin_orbit_eV": 5.49}, "structure": {"cell": {"a": 6.889, "b": 6.664, "c": 8.443, "alpha": 69.93, "beta": 84.7, "gamma": 86.1}, "sites": [["Cu", "2i", 0.2421, 0.0266, 0.2256], ["Al", "2i", 0.2497, 0.214, 0.7612], ["C", "2i", 0.2639, 0.294, 0.2265], ["O", "2i", 0.2859, 0.4562, 0.2359], ["Cl", "2i", 0.0195, 0.1814, 0.6139], ["Cl", "2i", 0.211, 0.4964, 0.8212], ["Cl", "2i", 0.2569, 0.9266, 0.9846], ["Cl", "2i", 0.4824, 0.7912, 0.3926]], "relaxed_in": "r²SCAN+rVV10", "starting_structure": "a calculated one from the Materials Cloud three-dimensional crystals database, as copied in the data set Massive Atomic Diversity"}, "ground_state": {"method": "r²SCAN+rVV10", "program": "dft", "energy_above_hull_meV_per_atom": 134, "band_gap_eV": 4.02, "magnetic_order": "none"}, "notes_on_the_results": {"notes": ["The gap with spin–orbit coupling is HSE06's, less the 0.01 eV that the coupling takes from the gap in r²SCAN on this structure.", "The remaining notes are on the crystal's structure and ground state.", "The crystal's relaxation moved far from the starting structure."], "on_the_method": {"known_error": "In our tests on crystals other than halides to which it gave 4 to 6 eV, HSE06 missed 14 measured band gaps by 0.4 eV on average, nearly always too narrow, and 28 edges of absorption by as much, either way."}}, "run_times": {"this_property": ["HSE06 single point with band energies (16 atoms, 18 k-points, bands at 9 k-points): 27 s on 16 vCPUs (AMD EPYC).", "r²SCAN single point (16 atoms, 32 k-points): 16 s on 4 vCPUs (AMD EPYC).", "r²SCAN single point (16 atoms, 120 k-points): 11 s on 16 vCPUs (AMD EPYC).", "r²SCAN single point with band energies, 2 runs (16 atoms, 32 k-points): 11 s (bands at 106 k-points) and 11 s (bands at 53 k-points) on 16 vCPUs (AMD EPYC).", "r²SCAN single point with band energies (16 atoms, 32 k-points, bands at 15 k-points): 16 s on 4 vCPUs (AMD EPYC).", "r²SCAN+SOC single point with band energies (16 atoms, 32 k-points, with a search for the band edges over many further k-points): 20 s on 16 vCPUs (AMD EPYC).", "Together these used 23 vCPU-minutes.", "Of these, the runs added for a study of the band edges with spin–orbit coupling (methods run: r²SCAN, r²SCAN+SOC) used 16 vCPU-minutes.", "A calculation may also rest on runs that weren't added for it."]}}